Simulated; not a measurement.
{"formula": "LuVO4", "space_group": "I4_1/amd", "property": "the electronic and static permittivities, Born charges and optical vibrations at Γ", "method": {"name": "the dielectric response, starting from the crystal as relaxed in HSEsol", "program": "our DFT code", "run_in": "HSEsol", "as_run": ["Our DFT code calculated the response to a field and the vibrations at Γ by perturbation theory in HSEsol, for the relaxed crystal. The force constants come from a coarser k-mesh than usual, and are corrected by the change that r²SCAN shows between the two."], "by_quantity": ["birefringence: HSEsol, of the electrons alone, at long wavelengths; in size", "refractive index: HSEsol, of the electrons alone, at long wavelengths"], "in_general": "Perturbation theory gives the electronic permittivity and, except in most magnets, the Born charges. Where it can't take the ground state's functional, another stands in. Harmonic vibrations give the ions' part. Against measurements, r²SCAN's electronic permittivity was typically 5% off (HSE06's 2%), at worst 31% high or 66% low, and the top frequency 3%. Across 120 crystals, r²SCAN's static permittivity was typically 4% off below 20, and 21% above. Our DFT code gives the electrons' response and force constants. A repeat uses VASP. Our own scripts take slopes where runs give only forces or Berry phases, impose symmetry and sum rules, find the modes, and apply Gonze and Lee's formulas."}, "notes": ["Our DFT code calculated the response to a field and the vibrations at Γ by perturbation theory in HSEsol, for the relaxed crystal. The force constants come from a coarser k-mesh than usual, and are corrected by the change that r²SCAN shows between the two."], "values": {"electronic_permittivity": 3.91, "static_permittivity": 11.2, "refractive_index": 1.977, "birefringence": 0.168, "lowest_optical_vibration_at_Γ_in_cm⁻¹": 101, "highest_vibration_at_Γ_without_the_longitudinal_shift_in_cm⁻¹": 962, "highest_vibration_at_Γ_with_the_longitudinal_shift_in_cm⁻¹": 1012}, "structure": {"origin_choice": 2, "cell": {"a": 6.974, "c": 6.157}, "sites": [["Lu", "4a", 0, 0.75, 0.125], ["V", "4b", 0, 0.25, 0.375], ["O", "16h", 0, 0.0641, 0.2]], "relaxed_in": "HSEsol", "starting_structure": "a measured one from the Crystallography Open Database"}, "notes_on_the_results": {"notes": ["Electronic permittivity ε∞, with the ions held: 3.68 in the plane of a and b and 4.36 along c, with a mean of 3.91. Well below the gap and above the vibrations, the mean gives a refractive index of 1.977, and the birefringence is 0.168, with the higher index for a field along c.", "Born charges in e, as means over directions: Lu +4.28, V +4.05 (principal values +3.59, +3.59 and +4.97), O −2.08 (principal values −3.95, −1.48 and −0.82).", "Static permittivity, with the ions free and the cell held: 9.04 in the plane of a and b and 15.4 along c, with a mean of 11.2. Of the 7.25 that the ions add to the mean, 3.08 comes from the vibration at 198 cm⁻¹ (kinetic energy 50% O, 37% Lu and 12% V), 2.08 from that at 184 cm⁻¹ (36% O, 33% Lu and 31% V) and 0.99 from that at 823 cm⁻¹ (68% O and 32% V). The polar vibrations' mean frequency, weighted by what each adds and taken over inverse squares, is 220 cm⁻¹.", "Optical vibrations at Γ, without the longitudinal shift, run from 101 to 962 cm⁻¹, and number 33. The lowest one's kinetic energy is 100% O, and the highest one's 100% O. With the field that a long polar wave brings, the highest frequency in any direction is 1012 cm⁻¹, and that vibration's kinetic energy is 66% O and 34% V."]}, "run_times": {"this_calculation": ["Our DFT code, HSEsol DFPT Γ-point phonons with their ground state (12 atoms, 32 k-points): 7.5 min on 16 vCPUs (Intel Xeon).", "Our DFT code, r²SCAN DFPT Γ-point phonons with their ground state (12 atoms, 32 k-points): 27 s on 4 vCPUs (AMD EPYC).", "Our DFT code, r²SCAN DFPT Γ-point phonons with their ground state (12 atoms, 4×4×4 k-mesh): 28 s on 16 vCPUs (Intel Xeon).", "Our DFT code, HSEsol single point (12 atoms, 3×3×3 k-mesh): 17 s on 16 vCPUs (Intel Xeon).", "Our DFT code, HSEsol DFPT permittivity and Born charges with their ground state (12 atoms, 3×3×3 k-mesh): 2.7 min on 16 vCPUs (Intel Xeon).", "Together these used 3.0 vCPU-hours."]}}